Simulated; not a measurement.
{"formula": "AgAu2Sn2", "space_group": "Immm", "property": "Mössbauer parameters", "of": {"nucleus": "119Sn"}, "method": {"name": "r²SCAN", "program": "dft", "known_error": "In our tests its isomer shifts missed 27 measured ones by 0.12 mm/s on average, and its splittings were typically a quarter off, and too large for tin(II)."}, "notes": ["The parameters are for atoms at rest. Velocities are for the γ ray of 23.87 keV. The splitting has the sign of eQVzz, for the excited level's tabulated quadrupole moment Q of −132 mb (Stone, IAEA, INDC(NDS)-0833, 2021).", "The isomer shift is against CaSnO₃ or SnO₂, from the density at the nucleus by a straight line that is fitted to the measured shifts of 27 sites. How well it ranks similar crystals hasn't been tested.", "Spin–orbit coupling is left out, which can move the gradients at and beside Au and Sn. In our tests it moved some heavy elements' by next to nothing, and Bi's in Bi₂Se₃ by over half."], "structure": {"cell": {"a": 4.097, "b": 3.989, "c": 13.811}, "sites": [["Ag", "2a", 0, 0, 0], ["Au", "4j", 0.5, 0, 0.3574], ["Sn", "4j", 0.5, 0, 0.1568]], "relaxed_in": "r²SCAN", "starting_structure": "a calculated one from the Alexandria database"}, "values": {"sites": {"Sn": {"isomer_shift_mm_per_s": 2.32, "quadrupole_splitting_mm_per_s": -0.29, "Vzz_1e21_V_per_m2": 3.39, "asymmetry": 0.46, "Vzz_axis": "along b"}}}, "ground_state": {"method": "r²SCAN", "program": "dft", "energy_above_hull_meV_per_atom": 78, "magnetic_order": "none"}, "notes_on_the_results": {"notes": ["At Sn, a coarser mesh of k-points changes the quadrupole splitting by 0.02 mm/s.", "By Löwdin's projections, Sn's valence shell holds 1.72 s and 2.69 p electrons, of which the p orbital along the axis of Vzz holds 0.86 electrons, and the two across it 0.92 each on average. These counts move charge from anions to cations, so they compare only between sites with like neighbours, and to about 0.03 electron. In our tests an imbalance of under 0.2 electron followed the gradient poorly. In a few test crystals an s electron was worth about +3.6 mm/s of shift, and a p electron −0.4."]}, "run_times": {"this_property": ["r²SCAN single point with electric field gradients (5 atoms, 3,456 k-points): 16 s on 16 vCPUs (Intel Xeon).", "r²SCAN single point with electric field gradients (5 atoms, 1,728 k-points): 21 s on 4 vCPUs (AMD EPYC).", "r²SCAN single point (5 atoms, 768 k-points): 17 s on 4 vCPUs (AMD EPYC).", "Together these used 6.8 vCPU-minutes."]}}